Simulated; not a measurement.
{"formula": "RbVP2O7", "space_group": "P2_1/c", "property": "orbital make-up of the electronic states", "method": {"name": "r²SCAN+U (U = 1 eV on V), with Löwdin's projections of the states", "program": "our DFT code", "known_error": "In our tests on eleven compounds of Cr to Ni, VASP's U, which acts on other orbitals than our DFT code's, gave the d states 1 to 9 points more of the valence edge, in one made the lowest empty state another band's, and moved the d states' centre up by up to 0.4 eV and the anion's p down by up to 0.6 in the five where those were compared, while another choice of orbitals often changes a share by 10 to 60% of itself."}, "notes": ["Our DFT code projects the states on free atoms' orbitals, made orthogonal by Löwdin's method, and our own script averages over energy, so counts and shares are approximate.", "A shell's centre is the mean energy of the middle 80% of its filled states, over all its element's atoms, and its marks are the means around their 10% and 90% points. Its count includes its share of the bonds, so a formally empty shell has one too.", "Energies are from the valence-band top, and states are counted down to −12 eV, or −17 for Rb 4p. A shell may have gaps between its marks, so its centre is a mean and needn't be a level. Weight in a distant band can pull a mark far out, and the centre too.", "The U lowers the filled states of the shell that it acts on and raises the empty ones, so these figures depend on its size.", "The shares of the highest filled and the lowest empty state are means over any states that are degenerate with them. Those within 0.3 eV can differ, since a flatter band nearby can outweigh that state.", "The rest of the states lies in shells that aren't named, such as most elements' outer s, or in no orbital, as between the atoms. Most metals' empty p shells aren't projected on, so their neighbours' counts and shares take in part of that weight.", "These states are calculated without spin–orbit coupling, which would split Rb 4p.", "The remaining notes are on the crystal's structure and ground state.", "In our tests on oxides, the gap in r²SCAN with a U missed measured ones by 0.5 eV on average, and was about as often too wide as too narrow.", "r²SCAN+U can choose the wrong magnetic order, or give one to a crystal that really has none."], "caution": "Some of these results are doubtful; see the notes after them.", "values": {"filled_shells": {"Rb 4p": {"electrons_per_atom": 6.0, "centre_eV": -9.92, "lower_mark_eV": -10.0, "upper_mark_eV": -9.6}, "V 3d": {"electrons_per_atom": 3.0, "centre_eV": -2.27, "lower_mark_eV": -7.1, "upper_mark_eV": -0.1}, "P 3p": {"electrons_per_atom": 1.1, "centre_eV": -6.88, "lower_mark_eV": -10.1, "upper_mark_eV": -3.8}, "O 2p": {"electrons_per_atom": 5.0, "centre_eV": -4.52, "lower_mark_eV": -8.2, "upper_mark_eV": -2.3}}, "shares_within_0.3_eV_of_the_valence_band_top_percent": {"V 3d": 75, "O 2p": 21, "P 3p": 1, "the rest": 2}, "shares_within_0.3_eV_of_the_conduction_band_bottom_percent": {"V 3d": 85, "O 2p": 12, "P 3p": 2, "the rest": 2}, "shares_of_the_highest_filled_state_percent": {"V 3d": 73, "O 2p": 24, "P 3p": 1, "the rest": 2}, "shares_of_the_lowest_empty_state_percent": {"V 3d": 87, "O 2p": 8, "P 3p": 3, "the rest": 2}, "other_spins_edge_below_the_valence_band_top_eV": 1.72, "other_spins_edge_above_the_conduction_band_bottom_eV": 1.28, "top_and_bottom_have_opposite_spins": false}, "structure": {"cell": {"a": 7.523, "b": 10.074, "c": 8.27, "beta": 105.79}, "sites": [["Rb", "4e", 0.1839, 0.1846, 0.0494], ["V", "4e", 0.2376, 0.6002, 0.2606], ["P", "4e", 0.1355, 0.5966, 0.8322], ["P", "4e", 0.438, 0.6338, 0.6885], ["O", "4e", 0.0004, 0.5, 0.2751], ["O", "4e", 0.0906, 0.7376, 0.764], ["O", "4e", 0.1484, 0.5889, 0.0164], ["O", "4e", 0.3219, 0.6036, 0.5119], ["O", "4e", 0.3356, 0.5577, 0.811], ["O", "4e", 0.3691, 0.0743, 0.7704], ["O", "4e", 0.4503, 0.7206, 0.237]], "relaxed_in": "r²SCAN+U (U = 1 eV on V)", "starting_structure": "a measured one from the Crystallography Open Database"}, "ground_state": {"method": "r²SCAN+U", "program": "our DFT code", "energy_above_hull_meV_per_atom": 0, "magnetic_order": "ferromagnetic", "kind_of_order_is_decided_in_this_method": false}, "notes_on_the_results": {"notes": ["What a shell has below the lowest energy that is counted, as in the 2s bands of N, O and F, is left out, so its count can be short. That limit may run through a band here, so the marks and centres of P 3p may depend on it.", "The highest energy at which Rb 4p holds most of the states is −9.82 eV, and the next band begins 0.25 eV above that.", "The remaining notes are on the crystal's structure and ground state.", "The magnetic order is undecided, since the lowest states are too close to rank with confidence.", "The gap depends on the order: in r²SCAN+U and on the same k-points, another state, with opposed spins and no net moment, has a gap that is 0.06 eV wider.", "The electrons with a U may settle in several states, and this is the lowest that a search found in this cell."]}, "run_times": {"this_property": ["Our DFT code, r²SCAN+U single point with density of states (44 atoms, 48 k-points, 336-point k-mesh for the density of states, spin-polarised): 7.5 min on 16 vCPUs (AMD EPYC)."]}}